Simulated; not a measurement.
{"formula": "Ba2RhPtGa6", "space_group": "R-3m", "property": "electric field gradients and quadrupole couplings", "method": {"name": "r²SCAN", "program": "dft", "known_error": "These runs use's own PAW data, which differ from the ground state's."}, "notes": ["The gradients are for atoms at rest. Vzz is the tensor's principal value of largest size. A coupling is the size of eQVzz/h, for the isotope's tabulated quadrupole moment Q (Stone, IAEA, INDC(NDS)-0833, 2021).", "Spin–orbit coupling is left out, which can move the gradients at and beside Pt. In our tests it moved some heavy elements' by next to nothing, and Bi's in Bi₂Se₃ by over half.", "We haven't compared a gradient at Pt with measurement, so the known error doesn't cover it."], "caution": "Some of these results are doubtful; see the notes after them.", "structure": {"cell": {"a": 6.575, "c": 17.759}, "sites": [["Ba", "6c", 0, 0, 0.2062], ["Rh", "3a", 0, 0, 0], ["Pt", "3b", 0, 0, 0.5], ["Ga", "18h", 0.1347, 0.8653, 0.6158]], "relaxed_in": "r²SCAN", "starting_structure": "a calculated one from the Alexandria database"}, "values": {"sites": {"Ba": {"Vzz_1e21_V_per_m2": -9.69, "asymmetry": 0.0, "isotope": "137Ba", "quadrupole_coupling_size_MHz": 55.3, "highest_NQR_line_MHz": 27.7}, "Rh": {"Vzz_1e21_V_per_m2": null}, "Pt": {"Vzz_1e21_V_per_m2": 4.98, "asymmetry": 0.0, "Vzz_axis": "along c"}, "Ga": {"Vzz_1e21_V_per_m2": -9.72, "asymmetry": 0.56, "isotope": "69Ga", "quadrupole_coupling_size_MHz": 40.2, "highest_NQR_line_MHz": 21.1}}}, "ground_state": {"method": "r²SCAN", "program": "dft", "energy_above_hull_meV_per_atom": 28, "magnetic_order": "none"}, "notes_on_the_results": {"notes": ["In 10²¹ V/m², Vzz comes out as −0.05 (asymmetry 0.00) at Rh. That isn't given as a value, since it changes much with the k-points.", "By Löwdin's projections in the DFT code, Pt's d orbitals hold 8.97 electrons, and dxy + dx²−y² − (dxz + dyz)/2 − dz² is +0.12, with z along the axis of Vzz. These counts move charge from anions to cations, so they compare only between sites with like neighbours, and to about 0.03 electron. A positive imbalance makes Vzz more positive, but uneven p orbitals, which aren't counted, often outweigh it.", "The gradient at Pt is what is left of large parts that cancel.", "At Ba and Ga, a coarser mesh of k-points may change the gradient by up to a quarter, or by 0.04 × 10²¹ V/m² where it is small."]}, "run_times": {"this_property": ["r²SCAN single point with electric field gradients (10 atoms, 2,000 k-points): 93 s on 4 vCPUs (Intel Xeon).", "r²SCAN single point with electric field gradients on a coarser k-mesh as a check (10 atoms, 1,024 k-points): 40 s on 4 vCPUs (Intel Xeon).", "r²SCAN single point (10 atoms, 432 k-points): 23 s on 4 vCPUs (AMD EPYC).", "Together these used 10 vCPU-minutes."]}}